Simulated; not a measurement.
{"formula": "MoRu3", "space_group": "P-6m2", "property": "surface energy and work function", "of": {"face": "(1 0 -1 1)", "terminations": ["Ru, with Ru at 0.20 Å and Mo at 1.14 Å beneath it as cut", "Ru, with Mo at 0.18 Å beneath it as cut"]}, "method": {"name": "r²SCAN on a slab", "program": "dft", "known_error": "In our r²SCAN tests, work functions were 0.2 eV too low on average and up to 0.7 (37 faces of 16 crystals), and five elements' mean surface energies within 21% of measurement; compounds' are untested."}, "notes": ["The surface stress is rough: in our test on one face of a metal, it went from 0.8 to 1.9 N/m with the mesh and the thickness.", "The cut breaks 32.5 Ru–Ru (2.64 to 2.73 Å), 12.2 Mo–Ru (2.73 Å) and 8.1 Mo–Mo (2.73 Å) bonds per nm², for the two new faces together.", "The slab's two sides differ, so its energy and stress are their means, and any pair of numbers is in the order of the terminations.", "The slab is bare and stoichiometric. A learned potential (PET-OMat) chose its cut and starting positions, from which r²SCAN relaxed it, with its middle held. A reconstruction may have been missed, and no other thickness was tried."], "caution": "The crystal's structure or ground state is in some doubt; see the notes after the results.", "structure": {"cell": {"a": 2.729, "c": 8.698}, "sites": [["Mo", "1a", 0, 0, 0], ["Ru", "1b", 0, 0, 0.5], ["Ru", "2h", "1/3", "2/3", 0.2559]], "relaxed_in": "r²SCAN", "starting_structure": "an ordered model of a disordered alloy, made by putting other elements into a structure from the Materials Project or the Crystallography Open Database and relaxing it with the learned potential PET-OMat", "slab": {"atoms": 28, "thickness_A": 16.0, "surface_cell": {"a": 2.73, "b": 9.12, "gamma": 81.4}}}, "values": {"mean_surface_energy_J_per_m2": 2.99, "work_function_eV": [4.78, 4.64], "mean_tensile_surface_stress_averaged_over_directions_N_per_m": 4.1, "outer_atoms_move_out_from_slab_middle_A": [{"Ru": -0.17}, {"Ru": -0.13}]}, "ground_state": {"method": "r²SCAN", "program": "dft", "energy_above_hull_meV_per_atom": 108, "magnetic_order": "none"}, "notes_on_the_results": {"notes": ["Another cut of this face gives 3.0 J/m², as the mean of its two sides.", "The remaining notes are on the crystal's structure and ground state.", "The crystal lies 108 meV per atom above another structure of this formula, one from the Materials Project in space group P6_3/mmc."]}, "run_times": {"this_property": ["The learned potential PET-OMat, first guess at the structure, which DFT may not use (4 atoms): 7 s on 4 vCPUs (AMD EPYC).", "The learned potential PET-OMat, screening and relaxations of candidate slabs, 3 runs (at most 112 atoms): from 27 s (1 face) to 75 s (14 faces) on 16 vCPUs (Intel Xeon), summing to 2.2 min.", "r²SCAN relaxation in a fixed cell (8 atoms, 196 k-points, cell with vacuum, 4 steps): 17 s on 4 vCPUs (AMD EPYC).", "r²SCAN relaxation in a fixed cell, 3 runs (28 atoms, cell with vacuum): from 39 s (70 k-points, 5 steps) to 1.8 min (56 k-points, 6 steps) on 16 vCPUs (AMD EPYC), summing to 4.1 min.", "r²SCAN single point, 4 runs: from 13 s (4 atoms, 3,200 k-points) to 90 s (4 atoms, 3,480 k-points) on 4 vCPUs (AMD EPYC), summing to 2.9 min.", "r²SCAN single point, 3 runs (28 atoms, cell with vacuum): from 46 s (140 k-points) to 2.6 min (120 k-points) on 16 vCPUs (AMD EPYC), summing to 5.5 min.", "Together these used 3.4 vCPU-hours.", "These runs were for 4 cuts of its faces together."]}}